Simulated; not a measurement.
{"formula": "LaIn2Sn", "space_group": "P4/mmm", "property": "Mössbauer parameters", "of": {"nucleus": "119Sn"}, "method": {"name": "r²SCAN", "program": "dft", "known_error": "In our tests its isomer shifts missed 27 measured ones by 0.12 mm/s on average, and its splittings were typically a quarter off, and too large for tin(II)."}, "notes": ["The parameters are for atoms at rest. Velocities are for the γ ray of 23.87 keV. The splitting has the sign of eQVzz, for the excited level's tabulated quadrupole moment Q of −132 mb (Stone, IAEA, INDC(NDS)-0833, 2021).", "The isomer shift is against CaSnO₃ or SnO₂, from the density at the nucleus by a straight line that is fitted to the measured shifts of 27 sites. How well it ranks similar crystals hasn't been tested.", "Spin–orbit coupling is left out, which can move the gradients at and beside In and Sn. In our tests it moved some heavy elements' by next to nothing, and Bi's in Bi₂Se₃ by over half."], "values": {"sites": {"Sn": {"isomer_shift_mm_per_s": 2.37, "quadrupole_splitting_mm_per_s": -1.78, "Vzz_1e21_V_per_m2": 21.4, "asymmetry": 0, "Vzz_axis": "along c"}}}, "structure": {"cell": {"a": 4.717, "c": 4.908}, "sites": [["La", "1a", 0, 0, 0], ["In", "2e", 0, 0.5, 0.5], ["Sn", "1c", 0.5, 0.5, 0]], "relaxed_in": "r²SCAN", "starting_structure": "a calculated one from the Alexandria database"}, "ground_state": {"method": "r²SCAN", "program": "dft", "energy_above_hull_meV_per_atom": 0, "magnetic_order": "none"}, "notes_on_the_results": {"notes": ["By Löwdin's projections, Sn's valence shell holds 1.43 s and 2.52 p electrons, of which the p orbital along the axis of Vzz holds 0.69 electrons, and the two across it 0.91 each on average. These counts move charge from anions to cations, so they compare only between sites with like neighbours, and to about 0.03 electron. In our tests such counts followed large changes of a gradient, but not always those of about 10%. In a few test crystals an s electron was worth about +3.6 mm/s of shift, and a p electron −0.4."]}, "run_times": {"this_property": ["r²SCAN single point with electric field gradients (4 atoms, 9,248 k-points): 25 s on 16 vCPUs (AMD EPYC).", "r²SCAN single point with electric field gradients (4 atoms, 3,456 k-points): 28 s on 4 vCPUs (AMD EPYC).", "r²SCAN single point (4 atoms, 1,936 k-points): 25 s on 4 vCPUs (AMD EPYC).", "Together these used 10 vCPU-minutes."]}}